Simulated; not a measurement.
{"formula": "C10H16CuIN4Se2", "space_group": "C2/c", "property": "electric field gradients and quadrupole couplings", "method": {"name": "r²SCAN+rVV10", "program": "dft", "known_error": "In our tests on 74 crystals, 83 quadrupole couplings of various elements lay typically 10% from the measured ones, and within 25% four times in five, though small ones can be far off."}, "notes": ["The gradients are for atoms at rest. Vzz is the tensor's principal value of largest size. A coupling is the size of eQVzz/h, for the isotope's tabulated quadrupole moment Q (Stone, IAEA, INDC(NDS)-0833, 2021). A site's number counts its element's sites in the structure's order.", "Spin–orbit coupling is left out, which can move the gradients at and beside I. In our tests it moved some heavy elements' by next to nothing, and Bi's in Bi₂Se₃ by over half.", "Our tests had no ²H, and no ¹⁴N in a molecule. Where water or a CH₃, NH₃ or NH₄ group turns, a measured coupling is an average, and can be far smaller.", "The remaining notes are on the crystal's structure and ground state.", "r²SCAN binds monovalent Cu in halides too weakly against divalent Cu and the metal, by 0.3 to 0.5 eV for each Cu atom in our tests against measurement. So it makes the real CuCl, CuBr and CuI unstable, and halides with less Cu too stable.", "r²SCAN+rVV10 puts Cu's and Ag's filled d levels too high, so such a compound's gap is typically 0.6 to 1.1 eV too narrow, and can close."], "structure": {"cell": {"a": 15.128, "b": 10.828, "c": 11.105, "beta": 120.57}, "sites": [["N", "8f", 0.1165, 0.2224, 0.3994], ["N", "8f", 0.1655, 0.2316, 0.2471], ["H", "8f", 0.0236, 0.1077, 0.4401], ["H", "8f", 0.0616, 0.25, 0.5348], ["H", "8f", 0.0959, 0.4174, 0.4146], ["H", "8f", 0.1503, 0.1258, 0.5814], ["H", "8f", 0.1596, 0.4288, 0.2216], ["H", "8f", 0.1657, 0.107, 0.1045], ["H", "8f", 0.1718, 0.2652, 0.0674], ["H", "8f", 0.2175, 0.3105, 0.7964], ["Cu", "4e", 0, 0.9017, 0.25], ["C", "8f", 0.0862, 0.1737, 0.4949], ["C", "8f", 0.1179, 0.3452, 0.3685], ["C", "8f", 0.1466, 0.1522, 0.3255], ["C", "8f", 0.1482, 0.3512, 0.2728], ["C", "8f", 0.1989, 0.1962, 0.1501], ["Se", "8f", 0.1632, 0.0189, 0.835], ["I", "4e", 0, 0.6661, 0.25]], "relaxed_in": "r²SCAN+rVV10", "starting_structure": "a measured one from the Crystallography Open Database"}, "values": {"sites": {"N1": {"Vzz_1e21_V_per_m2": -5.3, "asymmetry": 0.06, "isotope": "14N", "quadrupole_coupling_size_MHz": 2.62, "highest_NQR_line_MHz": 2.01}, "N2": {"Vzz_1e21_V_per_m2": -5.18, "asymmetry": 0.09, "isotope": "14N", "quadrupole_coupling_size_MHz": 2.56, "highest_NQR_line_MHz": 1.98}, "H1": {"Vzz_1e21_V_per_m2": 2.69, "asymmetry": 0.08, "isotope": "2H", "quadrupole_coupling_size_MHz": 0.186, "highest_NQR_line_MHz": 0.143}, "H2": {"Vzz_1e21_V_per_m2": 2.71, "asymmetry": 0.08, "isotope": "2H", "quadrupole_coupling_size_MHz": 0.187, "highest_NQR_line_MHz": 0.144}, "H3": {"Vzz_1e21_V_per_m2": 2.95, "asymmetry": 0.1, "isotope": "2H", "quadrupole_coupling_size_MHz": 0.204, "highest_NQR_line_MHz": 0.158}, "H4": {"Vzz_1e21_V_per_m2": 2.73, "asymmetry": 0.06, "isotope": "2H", "quadrupole_coupling_size_MHz": 0.189, "highest_NQR_line_MHz": 0.144}, "H5": {"Vzz_1e21_V_per_m2": 2.94, "asymmetry": 0.1, "isotope": "2H", "quadrupole_coupling_size_MHz": 0.203, "highest_NQR_line_MHz": 0.157}, "H6": {"Vzz_1e21_V_per_m2": 2.74, "asymmetry": 0.08, "isotope": "2H", "quadrupole_coupling_size_MHz": 0.189, "highest_NQR_line_MHz": 0.146}, "H7": {"Vzz_1e21_V_per_m2": 2.7, "asymmetry": 0.09, "isotope": "2H", "quadrupole_coupling_size_MHz": 0.186, "highest_NQR_line_MHz": 0.144}, "H8": {"Vzz_1e21_V_per_m2": 2.64, "asymmetry": 0.07, "isotope": "2H", "quadrupole_coupling_size_MHz": 0.183, "highest_NQR_line_MHz": 0.141}, "Cu": {"Vzz_1e21_V_per_m2": 7.17, "asymmetry": 0.31, "Vzz_axis": "at 87° to its shortest bond (to Se)", "isotope": "63Cu", "quadrupole_coupling_size_MHz": 38.1, "highest_NQR_line_MHz": 19.4}, "C1": {"Vzz_1e21_V_per_m2": 3.9, "asymmetry": 0.06}, "C2": {"Vzz_1e21_V_per_m2": -2.49, "asymmetry": 0.47}, "C3": {"Vzz_1e21_V_per_m2": -0.97, "asymmetry": 0.58}, "C4": {"Vzz_1e21_V_per_m2": -2.35, "asymmetry": 0.68}, "C5": {"Vzz_1e21_V_per_m2": 4.0, "asymmetry": 0.06}, "Se": {"Vzz_1e21_V_per_m2": 55.1, "asymmetry": 0.45}, "I": {"Vzz_1e21_V_per_m2": 22.5, "asymmetry": 0.34, "isotope": "127I", "quadrupole_coupling_size_MHz": 374, "highest_NQR_line_MHz": 110}}}, "ground_state": {"method": "r²SCAN+rVV10", "program": "dft", "energy_above_hull_meV_per_atom": 183, "magnetic_order": "none"}, "notes_on_the_results": {"notes": ["By Löwdin's projections, Cu's d orbitals hold 9.84 electrons, and dxy + dx²−y² − (dxz + dyz)/2 − dz² is −0.06, with z along the axis of Vzz. These counts move charge from anions to cations, so they compare only between sites with like neighbours, and to about 0.03 electron. A positive imbalance makes Vzz more positive, but uneven p orbitals, which aren't counted, often outweigh it."]}, "run_times": {"this_property": ["r²SCAN+rVV10 single point with electric field gradients (68 atoms, 60 k-points): 15 s on 16 vCPUs (AMD EPYC).", "r²SCAN+rVV10 single point (68 atoms, 60 k-points): 57 s on 16 vCPUs (Intel Xeon).", "Together these used 19 vCPU-minutes."]}}